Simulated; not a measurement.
{"fragment": "CH3C", "formula": "C2H3", "face": "CoSi₂(110)", "about": "Part of a network of reactions for the thermal atomic layer deposition of CoSi2 on itself. The slab was cut from the crystal at rev-vdW-DF2's lattice (a = 5.349 Å), and is 7.6 Å thick, with its lowest 60% of atoms held and Co and Si outermost. In rev-vdW-DF2 its surface energy is 16% above that of the lowest face that was tried, (111), at chemical potentials midway between those of the film's equilibria with its two neighbouring solids. In rev-vdW-DF2's tests of this slab with Cl, CO and an adatom, a finer k-mesh than the energies' moved an energy of adsorption by up to 0.03 eV (1.8%), a wider cell (where the site was the same) by 0.02 eV (1.3%), and more held layers by 0.03 eV (1.8%), where the percentages are of those energies' mean size.", "method": "Plane-wave PAW DFT. rev-vdW-DF2 made the structures and vibrations, from starts that learned potentials proposed, and r²SCAN+rVV10, optB88-vdW and RPBE are single points on those structures. optB88-vdW is close kin to rev-vdW-DF2, so their agreement shows little, and RPBE has no dispersion, so it binds large fragments too weakly. A star marks what is adsorbed. Each fragment is alone in its cell on a clean face, where a film that grows is crowded and rough. Energies are electronic, with no zero-point energy unless they say so. The slab is Co30Si60, with its lowest 54 atoms held, in a cell of 1.21 nm² by 25 Å, with a dipole correction. Its k-mesh is 2×2 shifted for structures and 3×3 shifted for energies, which are extrapolated from a Gaussian smearing of 0.2 eV. Each energy had a search for lower electronic states. rev-vdW-DF2's also tested for a magnet, and the other methods have spin only where it found one. Free molecules and solids were relaxed in rev-vdW-DF2 too, in cells and meshes of their own, and each method has one cutoff for them and the slab. Atoms count as bonded within 1.22 times the sum of their covalent radii plus 0.1 Å, and hollows of different stacking aren't told apart. Wavenumbers are with the slab held still, so by the reduced mass the stretch of a bond to one of its atoms is too low, by up to about half where that atom is much the lighter.", "search": "The learned potential PET-MAD relaxed 40 starts, which were made by docking it at random sites. It then tried 16 changes to the lowest. Another learned potential relaxed 96 more starts. DFT relaxed 2 of the proposed structures.", "known_errors": ["Against 9 binding energies of H, O and small molecules on Ru, Rh and Ir, derived from measurements, the mean absolute error was 0.33 eV (29% of the mean size) in rev-vdW-DF2, 0.49 (43%) in r²SCAN+rVV10, 0.33 (29%) in optB88-vdW and 0.29 (25%) in RPBE. In rev-vdW-DF2, all of them were too strong. RPBE's error is mostly that of NH₃ and two alkanes, which it binds too weakly or not at all. In rev-vdW-DF2, 7 differences between them of over 0.2 eV (0.61 on average) were 25% off, and 100% had the right sign. So rev-vdW-DF2 missed our pass mark (0.2 eV and 25%, with differences under 50% off and 85% right in sign). Trends between faces are barely tested. No measured case had a halogen, a precursor or a large ligand, or was on Mo or a compound.", "A random 75 early fragments were searched again, about three times as hard and from another seed. In rev-vdW-DF2 that found a state over 0.1 eV lower (3% of a mean formation energy) in 6 of them, by at most 0.8 eV. The larger ones among them had had about 50 to 65 starts on PET-MAD, where later ones have 112."], "formation_energy_eV": {"reaction": "2 CH4(g) → CH3C* + 2.5 H2(g)", "rev-vdW-DF2": 1.62, "r²SCAN+rVV10": 1.64, "optB88-vdW": 1.63, "RPBE": 2.2, "range": "0.58 eV, 33% of their mean size (0.02 eV without RPBE)", "signs": "agree"}, "in_rev-vdW-DF2": {"bonded": "C to 2 Co and 2 Si", "bonds_to_the_slab_Å": {"C1–Si(s)": [1.88, 1.88], "C1–Co(s)": [2.08, 2.09]}, "own_bonds_Å": {"C1–C2": 1.53, "C2–H3": 1.1, "C2–H4": 1.1, "C2–H5": 1.1}, "bader_charge_e": -1.52, "bader_charges_e": {"C1": -1.61, "C2": 0.04, "H3": 0.02, "H4": 0.02, "H5": 0.02}, "work_function_eV": {"clean": 5.09, "with_it": 4.78}, "d_band_centre_of_the_bonded_atoms_when_clean_eV": -1.17, "largest_move_of_a_slab_atom_Å": 0.26, "wavenumbers_cm-1": "41 137 183 370 377 574 999 1021 1037 1352 1420 1425 2923 2986 2998", "poses_and_their_eV_above_it_on_the_structures_mesh": [["C to 2 Co and 2 Si", 0.0], ["C to 2 Si", 0.48]], "structure_Å": "C1 0.00 0.00 1.03; C2 0.00 -0.02 2.55; H3 0.46 0.90 2.95; H4 0.57 -0.88 2.94; H5 -1.02 -0.08 2.95; Co(s) 0.61 -1.72 0.01; Co(s) -0.61 1.71 0.01; Si(s) 1.50 0.53 0.03; Si(s) -1.50 -0.54 0.03"}, "run_times": ["a search for a fragment's poses with the learned potential PET-MAD (95 atoms): 369 s on 16 vCPUs (Intel Xeon).", "relaxations with a learned potential, and not DFT (95 atoms): 9 s on one shared H100.", "rev-vdW-DF2 relaxation of a slab, 3 runs (90 to 95 atoms): 25 to 518 s each on 16 vCPUs (AMD EPYC, Intel Xeon).", "rev-vdW-DF2 single point on a slab, with a search for lower electronic states, 3 runs (90 to 95 atoms): 59 to 470 s each on 16 vCPUs (AMD EPYC, Intel Xeon).", "r²SCAN+rVV10 single point on a slab, with a search for lower electronic states, 2 runs (90 to 95 atoms): 132 to 172 s each on 16 vCPUs (AMD EPYC).", "optB88-vdW single point on a slab, with a search for lower electronic states, 2 runs (90 to 95 atoms): 57 to 154 s each on 16 vCPUs (Intel Xeon).", "RPBE single point on a slab, with a search for lower electronic states, 2 runs (90 to 95 atoms): 38 to 53 s each on 16 vCPUs (AMD EPYC).", "rev-vdW-DF2 force constants of an adsorbate by finite differences in the DFT code (95 atoms): 463 s on 16 vCPUs (AMD EPYC)."]}